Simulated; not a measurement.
{"formula": "SbAs", "space_group": "R3m", "property": "relaxed structure and ground state", "method": {"name": "vdW-DF3-opt2", "program": "VASP 6.6.1", "in_general": "The crystal is relaxed with density functional theory in VASP, a plane-wave PAW code, using vdW-DF3-opt2, a nonlocal van der Waals functional, with spin. DFT starts from a learned potential's guess (PET-MAD or PET-OMat) where that lies near the starting structure, and from the starting structure too where the guess goes far. A few collinear magnetic orders are tried wherever a moment survives, and the relaxation keeps the starting symmetry unless such an order lowers it. All this is at 0 K, for perfectly ordered crystals, without zero-point energy, spin–orbit coupling or a Hubbard U. VASP gives the energies, forces and stresses, and our own optimiser moves the atoms and the cell, with the stress corrected for the finite cutoff.", "caveats": ["SbAs is usually described with Sb and As sharing the one site of arsenic's structure. This is an ordered model of it, in R3m."]}, "structure": {"cell": {"a": 4.086, "c": 10.865}, "sites": [["Sb", "3a", 0, 0, 0.232], ["As", "3a", 0, 0, 0.769]], "relaxed_in": "vdW-DF3-opt2", "starting_structure": "a guess, made by ordering Sb and As on the sites of arsenic's structure, in the cell of an entry of the Crystallography Open Database", "before_relaxation": {"space_group": "R3m", "cell": {"a": 4.025, "c": 10.837}, "sites": [["Sb", "3a", 0, 0, 0.232], ["As", "3a", 0, 0, 0.768]]}}, "values": {"volume_Å3_per_atom": 26.18, "density_g_per_cm3": 6.24, "formation_energy_eV_per_atom": -0.011, "band_gap_eV": 0.0, "magnetic_order": "none"}, "notes_on_the_results": {"notes": ["Relaxed SbAs: space group R3m, 2 atoms in the primitive cell, 26.18 Å³ per atom, 6.24 g/cm³", "Neighbours: Sb has 6 As (3 at 2.75 and 3 at 3.23 Å). As has 6 Sb (3 at 2.75 and 3 at 3.23 Å).", "The strongest bonds, judged by their lengths, form layers, but the longer bonds between those, of which the shortest is Sb–As at 3.23 Å, add up to enough for the network to count as three-dimensional. They wouldn't if all were about 0.1 Å longer, so calling it three-dimensional says little about how firmly the layers hold.", "Formation energy: −0.011 eV per atom, from rhombohedral Sb (space group R-3m) and grey As (space group R-3m).", "Magnetism: no moments survive from a start with parallel spins.", "Band gap (vdW-DF3-opt2): none, as the valence and conduction bands overlap, by at least 0.42 eV. The density of states at the Fermi level, averaged over about 0.1 eV, is 0.11 per eV per atom."]}, "run_times": {"this_calculation": ["The learned potential PET-MAD, first guess at the structure, which DFT may not use (2 atoms): 29 s on 4 vCPUs (AMD EPYC).", "VASP, vdW-DF3-opt2 single point (2 atoms, 108 k-points, spin-polarised, light settings): 18 s on 16 vCPUs (AMD EPYC).", "The learned potential PET-OMat, finite-difference Hessian to precondition DFT's relaxation, 3 runs (2 atoms): 7 to 8 s each on 4 vCPUs (Intel Xeon), summing to 23 s.", "VASP, vdW-DF3-opt2 relaxation, 3 runs (2 atoms): from 92 s (6×6×6 k-mesh, 5 steps) to 2.8 min (13×13×13 k-mesh, 3 steps) on 16 vCPUs, summing to 6.2 min.", "VASP, vdW-DF3-opt2 single point with band energies (2 atoms, 1,024 k-points, bands at 1,102 k-points): 80 s on 16 vCPUs (Intel Xeon).", "Together these used 2.1 vCPU-hours."]}}